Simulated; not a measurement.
{"material": "amorphous Dy₁O₀.₉₁N₀.₃₉ on 4H-SiC", "family": "amorphous insulators on GaN and silicon carbide", "design": {"channel": "4H-SiC", "host": "Dy", "guest": null, "share": 0.4, "nitrogen": 0.3}, "what": "band alignment of amorphous Dy₁O₀.₉₁N₀.₃₉ on 4H-SiC(0001)", "method": "The line-up is the mean of 9 stacks in r²SCAN, and the insulator's edges are the median of 5 vibrating cells in dielectric-dependent PBE0. All were quenched with the learned potential PET-MAD. The channel's edges are HSE06's, with spin–orbit coupling. The code is our DFT code, but for the channel's lattice and spin–orbit shift and the permittivity, which are VASP's. The interfaces are abrupt, with no interlayer. A stack has a gap if r²SCAN gives it over 0.3 eV at its one k-point. The others are averaged in, and the barriers are unsound if they are the majority. VASP is version 6.6.1, in our patched build r9 for the channel, and its unpatched build for the permittivity. Stacks and cells of the glass are tested by their structures, with limits of our own, and those that fail are left out of the means. A stack fails if no chain of bonds leads through its insulator, if it holds a molecule of N₂, or if it partly crystallised. A cell of the glass fails for either of the last two reasons, and also counts as partly crystallised if neighbouring cations' bond-order vectors q₆ overlap by over 0.5 on average. One with a bond between two anions is also run in r²SCAN on 2×2×2 k-points, and fails unless it has a gap of at least 0.5 eV there. Any that fail several tests are counted under only one. The method's own check against measurements was made without these tests. In 1 of the 5 cells of the glass that count, the relaxation stopped with a force of over 0.1 eV/Å left. The largest is 0.13 eV/Å. The optical permittivity is from r²SCAN in VASP.", "check_against_measurements": {"summary": "Barriers for holes were compared with 18 photoemission values from three groups, mostly of simple oxides on GaN. A change of insulator within one group's values was 0.63 eV off, against 1.03 eV for predicting no change, but among the metal oxides alone it was hardly better than predicting no change. Barriers for electrons failed the same check (1.6 eV off, no better than no change), and oxynitrides, the interface's own dipole and the other properties are unchecked.", "properties": {"barrier for holes": {"bar": "missed, with an error in a change of 0.63 eV, where 0.5 was allowed and predicting no change gives 1.03", "least_change_taken_as_resolved": "0.65 eV"}}, "failed": {"barrier for electrons": "an error in a change of 1.63 eV, against a bar of 0.50 and 1.60 for predicting no change"}}, "known_limit": "Against 12 measured cases on GaN and SiC, ten of this method's conduction edges were within about 0.8 eV, as often high as low. MgO's was about 3 eV too low, and that of an oxide of Al and Ti 1.5 eV too high. So a change in the barrier for electrons between insulators was no better than predicting none. Where our DFT code holds a lanthanide's 4f shell in the core, it uses pslibrary's PAW files with an added f projector. That projector was set by agreement with VASP, so a repeat in VASP isn't wholly independent.", "caveats": ["The learned potential treated Dy as Y. DFT has Dy with its 4f shell in the core, so the edges leave out any 4f levels.", "By our own rule, a cell is partly crystallised if its cations' strongest Bragg peak is over half a perfect crystal's. Glassy ones have 0.15 to 0.4 of it, and some lie between.", "The hybrid's gaps of these glasses can miss those of real films by about 2 eV either way. Silica's is 9.9 eV against a measured 8.9 (Afanas'ev and Stesmans, 2000), and MgO's barriers on GaN are 2.3 eV for holes and 0.1 for electrons, against a measured 1.2 and 2.8 (Supardan and colleagues, 2019)."], "percent_of_stacks_with_a_gap": 100.0, "channel_gap_ev": 3.137, "values": {"electron_barrier_ev": -0.109, "hole_barrier_ev": 0.306, "insulator_gap_ev": 3.335, "density_g_cm3": 8.109, "optical_permittivity": 4.611}, "standard_errors_of_sampling": {"electron_barrier_ev": 0.146, "hole_barrier_ev": 0.146, "insulator_gap_ev": 0.109, "density_g_cm3": 0.067, "optical_permittivity": 0.048}, "tests_of_the_structures": {"stacks": {"calculated": 10, "passed": 9, "partly_crystallised": 1}, "cells_of_the_glass": {"calculated": 6, "passed": 5, "partly_crystallised": 1}}, "definitions": "The barrier for holes is the channel's valence edge less the insulator's, and that for electrons is the insulator's conduction edge less the channel's. By our own rule, the glass's valence edge passes over one filled level for every 20 anions, which in oxides usually puts it 0.2 to 0.7 eV under the highest, and with nitrogen can put it further. Its conduction edge passes over up to as many empty levels that are spread over fewer than ten atoms.", "run_times": ["r²SCAN and HSE06 on the channel's crystal in our DFT code (8 atoms): 8 s on 16 vCPUs (Intel Xeon).", "melt, quench and vibrations of the glass with PET-MAD, 6 runs (99 atoms): 1,450 to 2,124 s each on 4 vCPUs (AMD EPYC).", "r²SCAN relaxation of the glass in our DFT code, 6 runs (99 atoms): 302 to 860 s each on 16 vCPUs (Intel Xeon).", "levels of the glass in our DFT code, once with HSE06 and twice with dielectric-dependent PBE0, 6 runs (99 atoms): 347 to 723 s each on 16 vCPUs (Intel Xeon).", "melt and quench of the insulator on the channel with PET-MAD, 10 runs (273 atoms): 664 to 1,235 s each on 16 vCPUs (AMD EPYC, Intel Xeon).", "r²SCAN relaxation of the stack in our DFT code, 10 runs (369 atoms): 326 to 943 s each on 16 vCPUs (Intel Xeon)."]}